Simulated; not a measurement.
{"formula": "C9H8N3O5SV", "space_group": "P2_1/m", "property": "Bader charges", "method": {"name": "r²SCAN+rVV10, with Bader's analysis of the density", "program": "our DFT code", "known_error": "In our tests on over 100 crystals, our DFT code's and VASP's mean charges of an element differed by 0.01 e in the median, and by about 0.3 e at most, in perchlorates, where our DFT code's match a calculation with all the electrons."}, "notes": ["Sites are numbered by element in the order of the structure's list, and are given only where an element's atoms differ by 0.05 e or more.", "A Bader charge is not an oxidation state: in a salt it's usually smaller, and in an alloy it also counts how the atoms share the space.", "Our own script averages the atoms' charges, and gives any maximum of the density on a bond between two like atoms of a non-metal or metalloid to those atoms."], "caution": "The crystal's structure or ground state is in some doubt; see the notes after the results.", "values": {"mean_charges_e": {"V": 2.2, "C": 0.33, "O": -1.1, "N": -0.89, "H": 0.32, "S": 0.45}, "charges_of_unlike_sites_e": {"C1": 0.0, "C2": 0.7, "C3": 0.49, "C4": 0.64, "C5": 0.49, "C6": -0.23, "C7": 0.88, "C8": -0.02, "C9": -0.01, "O1": -1.27, "O2": -1.19, "O3": -1.22, "O4": -0.91, "N1": -1.32, "N2": -0.78, "N3": -0.57, "H1": 0.09, "H2": 0.66, "H3": 0.14, "H4": 0.18, "H5": 0.1, "H6": 0.14, "H7": 0.64}, "mean_basin_volumes_Å3": {"V": 7.6, "C": 9.4, "O": 17.1, "N": 12.8, "H": 4.3, "S": 24.1}}, "structure": {"cell": {"a": 6.76, "b": 6.575, "c": 12.482, "beta": 93.68}, "sites": [["V", "2e", 0.2438, 0.25, 0.2389], ["C", "2e", 0.2833, 0.25, 0.9067], ["C", "2e", 0.3199, 0.25, 0.0175], ["C", "2e", 0.4583, 0.25, 0.4702], ["C", "2e", 0.4459, 0.25, 0.8425], ["C", "2e", 0.5208, 0.25, 0.0619], ["C", "2e", 0.6399, 0.25, 0.5248], ["C", "2e", 0.6525, 0.25, 0.3318], ["C", "2e", 0.6454, 0.25, 0.888], ["C", "2e", 0.6834, 0.25, -0.0036], ["O", "2e", 0.0822, 0.25, 0.6483], ["O", "2e", 0.1807, 0.25, 0.0859], ["O", "2e", 0.4269, 0.25, 0.7367], ["O", "4f", 0.1347, 0.0471, 0.2799], ["N", "2e", 0.466, 0.25, 0.3614], ["N", "2e", 0.528, 0.25, 0.1696], ["N", "2e", 0.6944, 0.25, 0.2271], ["H", "2e", 0.1328, 0.25, 0.8712], ["H", "2e", 0.2816, 0.25, 0.7063], ["H", "2e", 0.3164, 0.25, 0.5058], ["H", "2e", 0.6705, 0.25, 0.6106], ["H", "2e", 0.7626, 0.25, 0.833], ["H", "2e", 0.8332, 0.25, 0.0331], ["H", "4f", 0.0072, 0.1309, 0.6722], ["S", "2e", 0.8264, 0.25, 0.4379]], "relaxed_in": "r²SCAN+rVV10", "starting_structure": "a measured one from the Crystallography Open Database"}, "ground_state": {"method": "r²SCAN+rVV10", "program": "our DFT code", "energy_above_hull_meV_per_atom": 257, "magnetic_order": "none"}, "notes_on_the_results": {"notes": ["The remaining notes are on the crystal's structure and ground state.", "Its volume ends 6% smaller than in the measured structure from which it began. The calculation leaves out thermal and zero-point expansion.", "In our tests on crystals of molecules, so narrow a gap in r²SCAN+rVV10 was typically 25 to 40% narrower than HSE06's."]}, "run_times": {"this_property": ["Our DFT code, r²SCAN+rVV10 single point with Bader charges (54 atoms, 72 k-points): 25 s on 16 vCPUs (AMD EPYC)."]}}